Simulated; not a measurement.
{"formula": "CsMnP", "space_group": "P4/nmm", "property": "refractive index and optical absorption", "method": {"name": "r²SCAN+rVV10 by independent particles, moved to HSE06's gap, without excitons, local fields, phonons or spin–orbit coupling", "program": "dft", "known_error": "We have no test on magnets, and in our tests on 54 other crystals with direct gaps over 1.2 eV, it missed the refractive index measured below the gap by 3% on average."}, "notes": ["In a magnet one shift for all transitions is crude, and those within an ion's own shell, which colour many such crystals, are missing. Local fields would lower the index and the absorption most for light polarised perpendicular to its layers. In our tests on four layered semiconductors, that index less the one within the layers was 0.2 to 0.6 too high, so a large birefringence may be half the real one, and a small one many times too small or of the wrong sign.", "The onsets share the error of HSE06's gap. In our tests on 44 magnetic insulators of 3d metals, HSE06 missed the measured gap, mostly an edge of absorption, by 0.7 eV on average, and was usually too wide.", "The remaining notes are on the crystal's structure and ground state.", "Without a U, the gap in r²SCAN+rVV10 of a compound with moments on an open d shell can be several times too narrow.", "r²SCAN+rVV10 can choose the wrong magnetic order, or give one to a crystal that really has none."], "caution": "Some of these results are doubtful; see the notes after them.", "values": {"refractive_index_at_long_wavelengths": 2.78, "electronic_permittivity": 7.72, "refractive_index_at_589_nm": 3.29, "refractive_index_at_589_nm_by_polarisation": {"across c": 3.38, "along c": 3.11}, "birefringence_at_long_wavelengths": 0.234, "birefringence_at_589_nm": 0.269, "abbe_number": null, "onset_of_direct_absorption_at_1_per_μm_eV": 1.6, "onset_above_band_gap_eV": 0.05, "onset_of_direct_absorption_at_10_per_μm_eV": 2.33, "direct_absorption_at_589_nm_per_μm": 4.8, "efficiency_of_an_ideal_solar_cell_0.5_μm_thick_by_direct_absorption_percent": 29.4}, "structure": {"origin_choice": 2, "cell": {"a": 4.222, "c": 8.854}, "sites": [["Cs", "2c", 0.25, 0.25, 0.3483], ["Mn", "2a", 0.75, 0.25, 0], ["P", "2c", 0.25, 0.25, 0.8519]], "relaxed_in": "r²SCAN+rVV10", "starting_structure": "a measured one from the Crystallography Open Database"}, "ground_state": {"method": "r²SCAN+rVV10", "program": "dft", "energy_above_hull_meV_per_atom": 0, "magnetic_order": "antiferromagnetic"}, "notes_on_the_results": {"notes": ["Every transition is moved up by 0.66 eV, which makes the least direct gap 1.54 eV, as in HSE06. That is also its band gap.", "The transition across r²SCAN+rVV10's least direct gap is weak: its Kane energy 2|p|²/m is 0.39 eV, as a mean over polarisations (0.59 across c and 0.00 along c). That is summed over the 8 transitions within about 0.03 eV of the lowest. The first transition at that point whose mean Kane energy is 1 eV or more lies 0.08 eV higher.", "Some polarisation reaches 1 per μm at 1.58 eV, and at 2.04 eV all of them do, a spread of 0.45 eV. By axis, it is first reached at 1.58 eV across c and 2.04 eV along c.", "Up to 9 eV, the mean ε₂, smoothed, has peaks of 10 at 3.2 eV, 8.0 at 3.9 eV and 7.6 at 5.0 eV.", "Light of 589 nm lies above the direct gap, so the index there is the real part of a complex one, which we haven't tested and which can change fast with the wavelength. The mean index rises by 0.1663 from 656 to 486 nm, for an Abbe number of 13.8, which doesn't count, since the crystal absorbs at or near those wavelengths.", "Sunlight (AM1.5G) offers 27.5 mA/cm² above the band gap of 1.54 eV, of which a film 500 nm thick on a mirror, with no reflection at its front, absorbs 25.6. With only the radiative loss of a perfect absorber with that gap, a film's efficiency would be 29.4%."]}, "run_times": {"this_property": ["HSE06 single point with band energies (24 atoms, 25 k-points, bands at 7 k-points, spin-polarised): 52 s on 32 vCPUs (AMD EPYC).", "r²SCAN+rVV10 single point with independent-particle optics, 2 runs (24 atoms, 72 k-points, spin-polarised): 35 s (1 k-point for the optics, 77 empty bands) and 21 min (154 empty bands) on 16 vCPUs (AMD EPYC).", "Together these used 6.3 vCPU-hours."]}}